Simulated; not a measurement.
{"material": "amorphous SiO₂/largely crystalline HfO₂ with an oxide layer of 75% Ge and 25% Th", "family": "dipole layers between amorphous silica and largely crystalline hafnia", "design": {"dopant": "Ge", "codopant": "Th", "share": 25}, "added_cations_1e14_per_cm2": {"Ge": 5.44, "Th": 1.81}, "method": "Learned potentials made this structure. NEP89 quenched the two films, and PET-MAD relaxed them, and then, with every mass set to 25 u, melted the middle of the stack at 5000 K, held it at 3200 K for 4.5 ps, cooled it to 1400 K in 9 ps and then to 100 K, and relaxed it. r²SCAN at 500 eV (PAW, Γ point, dipole correction) then relaxed it for up to 12 steps, towards 0.12 eV/Å. Atoms tagged 0 stayed where the potentials put them, and those tagged 2 moved as one body. The undoped stacks' and crystalline oxides' values were calculated beforehand in the DFT code, with the same PAW files. A threshold shift is the vacuum step of a blank, which is the same stack with a layer of HfO₂, less this stack's.", "check_against_measurements": "This method missed its check: for six elements, differences between mean shifts were 0.32 V off, where 0.25 was allowed and predicting no change gives 0.44. That supports a large change's direction, and not its size. The other quantities are unchecked. No measured shift was compared for Ge. No measured shift was compared for Th.", "limits": "There is no silicon channel, gate metal or fixed charge, and the layer was put at the interface by hand. The potentials have no explicit long-range electrostatics. PET-MAD's energies favour large dipoles more than r²SCAN's do, so it probably exaggerates differences between layers. The slab's free faces can set its gap. The melt's height is fixed by an assumed volume for each oxide, which the added thickness mostly repeats.", "note": "This is one small glass. Its step scatters from glass to glass by 0.6 to 1.2 V, depending on the layer, so only the mean of many is a prediction. A state's shares are as the DFT code divides it among the atoms, and another division would give other shares.", "zero_of_the_shifts": "The blank only adds HfO₂ to HfO₂, which should shift nothing, yet its vacuum step lies 0.26 ± 0.05 V from that of the stack with no layer, for an unknown cause. So the zero of these shifts is unsure by about that much, and those from the blank were mostly more negative than the measured ones. This layer's mean shift is negative from the blank and positive from the stack with no layer, so the calculation doesn't show which way it moves a threshold.", "threshold_shift_of_all_cells_V": {"mean": -0.106, "standard_error": 0.07, "cells": 124, "mean_from_the_stack_with_no_layer": 0.166}, "r2SCAN": {"vacuum_step_hafnia_less_silica_eV": -0.367, "slab_gap_eV": 3.932, "highest_filled_state_shares": {"O": 0.95, "Si": 0.0, "Hf": 0.05, "Ge": 0.0, "Th": 0.0}, "lowest_empty_state_shares": {"O": 0.55, "Si": 0.04, "Hf": 0.22, "Ge": 0.11, "Th": 0.09}, "threshold_shift_V": -1.556, "largest_force_left_eV_per_angstrom": 1.205, "dopants": {"Ge": {"effective_coordination_number": 4.1, "oxygen_bond_angstrom": 1.764, "share_of_its_oxygens_on_Si": 0.32, "share_of_its_oxygens_on_Hf": 0.5}, "Th": {"effective_coordination_number": 4.16, "oxygen_bond_angstrom": 2.206, "share_of_its_oxygens_on_Si": 0.33, "share_of_its_oxygens_on_Hf": 0.33}}, "Si_O_Si_bridges": 43, "oxygens_on_one_Si": 11, "O_O_bonds": 0}, "structure_from_the_learned_potentials": {"cell_angstrom": [10.5, 10.5, 29.0], "elements": "O O O O O Si O Si O O O O Si O Si O Si O Si O O O O Si O Si Si Si O Si O O O Si O Si Si O Si Si O O Si O O Si O Si O O O O O O O Si Si O O O O Si O O O O O O Si O O Si O O O O Hf O Hf Hf Hf Hf O O O O O O O Hf O O O O O O Hf O Hf Hf O O O O O O Hf O O O O Hf O Hf O O O Hf O Hf O O O O Hf O O O O O Hf Hf Hf O O Hf Hf O O Hf O Hf Hf Hf O O O O O Ge O O O O O Ge Th Ge O O Ge O Ge Ge O O O Th", "tags": "111010001010100110011111111010010001111111010010001100111010000001000010112111222221212221211121221211112122112121212222221122122212111112112112111111111111111111111111", "positions_angstrom": [[4.484, 1.282, 10.41], [2.494, 7.756, 9.768], [7.473, 1.732, 14.267], [7.817, 4.798, 7.83], [1.582, 5.059, 10.33], [1.522, 1.25, 6.08], [5.402, 3.393, 7.573], [4.64, 0.647, 6.211], [5.478, 2.377, 12.356], [2.52, 8.545, 5.26], [4.204, 4.575, 9.639], [1.077, 5.396, 6.56], [4.698, 0.104, 9.274], [9.558, 6.74, 7.792], [8.636, 4.002, 6.674], [9.378, 0.939, 8.811], [2.929, 7.707, 11.339], [3.071, 0.876, 5.966], [10.462, 2.067, 8.433], [6.56, 8.088, 11.607], [1.651, 7.909, 12.289], [7.602, 7.015, 9.447], [6.132, 5.191, 12.495], [0.133, 4.838, 11.063], [9.918, 0.966, 11.332], [0.676, 6.945, 13.147], [5.407, 8.677, 12.601], [1.106, 8.886, 5.977], [5.252, 5.214, 15.278], [4.436, 5.568, 5.578], [0.708, 10.421, 5.517], [0.669, 2.695, 9.693], [4.964, 9.688, 5.577], [10.241, 6.297, 6.372], [1.336, 2.779, 5.474], [7.083, 8.488, 10.132], [3.102, 4.836, 10.854], [7.499, 1.684, 10.439], [3.679, 1.87, 11.748], [8.694, 0.632, 10.252], [4.499, 5.053, 18.076], [9.362, 4.949, 9.954], [2.011, 4.146, 6.106], [3.681, 1.162, 13.272], [1.316, 8.785, 7.604], [4.153, 4.334, 8.058], [2.02, 1.389, 11.605], [5.995, 3.208, 6.049], [0.04, 7.7, 5.594], [4.352, 5.691, 7.199], [10.336, 6.027, 12.087], [8.314, 9.547, 10.252], [7.597, 3.036, 5.943], [9.241, 5.176, 5.705], [3.14, 10.138, 9.186], [0.62, 2.038, 11.175], [7.37, 9.251, 16.723], [9.753, 3.099, 7.415], [10.125, 7.881, 13.921], [5.626, 4.54, 5.184], [3.855, 8.33, 7.498], [4.02, 8.399, 5.869], [4.667, 7.1, 5.132], [5.421, 1.825, 5.445], [1.115, 1.322, 7.625], [5.827, 9.409, 9.508], [2.792, 3.655, 7.46], [5.012, 0.698, 7.795], [2.661, 8.774, 8.521], [3.067, 4.83, 5.064], [3.335, 3.504, 11.728], [8.626, 5.834, 8.76], [3.963, 7.57, 18.823], [5.747, 0.273, 20.301], [2.242, 1.987, 23.934], [0.197, 0.336, 14.727], [4.243, 9.52, 19.767], [6.09, 8.415, 19.561], [7.492, 8.384, 23.507], [2.24, 5.798, 22.412], [0.491, 8.386, 23.51], [0.492, 3.134, 23.509], [7.492, 6.911, 22.119], [2.304, 0.141, 20.268], [0.491, 9.636, 21.925], [5.172, 1.968, 15.283], [0.492, 1.663, 22.12], [5.742, 7.24, 23.933], [0.492, 4.386, 21.927], [5.839, 6.723, 18.495], [9.239, 9.678, 23.881], [6.59, 7.895, 16.98], [2.263, 5.389, 19.939], [9.654, 6.001, 16.086], [9.24, 1.987, 23.933], [9.027, 8.35, 19.788], [3.992, 8.384, 23.511], [7.49, 1.662, 22.119], [10.005, 0.34, 16.568], [5.741, 5.798, 22.411], [10.338, 3.293, 14.649], [7.416, 5.312, 18.131], [5.914, 5.743, 20.281], [9.277, 5.352, 20.351], [2.241, 7.238, 23.936], [6.53, 3.005, 17.131], [5.74, 0.549, 22.409], [9.241, 7.238, 23.935], [1.886, 2.83, 19.722], [1.522, 7.958, 19.632], [3.989, 4.384, 21.928], [0.18, 9.355, 19.912], [7.491, 9.635, 21.924], [4.604, 3.757, 16.47], [3.989, 9.634, 21.926], [3.743, 10.416, 18.126], [2.239, 9.679, 23.884], [2.24, 0.549, 22.41], [0.492, 6.912, 22.12], [9.241, 0.55, 22.408], [5.741, 1.988, 23.934], [5.74, 4.43, 23.886], [5.666, 3.12, 19.992], [5.904, 10.115, 13.168], [7.491, 3.134, 23.51], [3.991, 1.662, 22.121], [7.874, 4.227, 15.21], [3.991, 6.911, 22.123], [7.489, 4.385, 21.926], [2.238, 4.429, 23.886], [7.31, 4.19, 19.91], [9.242, 5.799, 22.411], [7.608, 9.765, 19.857], [8.798, 8.881, 15.93], [9.266, 0.399, 20.353], [8.633, 4.129, 17.078], [3.863, 3.82, 19.65], [9.241, 4.428, 23.883], [8.901, 3.173, 19.066], [0.157, 4.052, 19.706], [5.742, 9.68, 23.883], [1.146, 5.152, 15.977], [2.267, 1.174, 18.455], [3.991, 3.134, 23.511], [1.423, 6.005, 14.207], [6.544, 10.427, 15.964], [8.748, 1.922, 16.534], [7.559, 6.879, 14.263], [3.53, 6.203, 11.581], [6.01, 6.1, 13.997], [0.567, 10.273, 18.159], [8.368, 3.55, 12.426], [1.227, 1.586, 16.682], [3.695, 2.634, 17.977], [5.078, 7.584, 13.738], [8.643, 3.182, 14.085], [1.642, 1.899, 14.529], [6.947, 1.662, 16.064], [2.019, 6.395, 17.17], [8.084, 10.146, 17.888], [2.413, 6.766, 18.813], [0.362, 3.456, 11.949], [5.522, 1.238, 13.695], [8.991, 7.291, 15.097], [2.642, 3.76, 15.61], [0.163, 4.323, 17.662], [4.037, 8.827, 11.705], [6.736, 3.687, 11.081]]}, "structure_after_r2SCAN": {"cell_angstrom": [10.5, 10.5, 29.0], "elements": "O O O O O Si O Si O O O O Si O Si O Si O Si O O O O Si O Si Si Si O Si O O O Si O Si Si O Si Si O O Si O O Si O Si O O O O O O O Si Si O O O O Si O O O O O O Si O O Si O O O O Hf O Hf Hf Hf Hf O O O O O O O Hf O O O O O O Hf O Hf Hf O O O O O O Hf O O O O Hf O Hf O O O Hf O Hf O O O O Hf O O O O O Hf Hf Hf O O Hf Hf O O Hf O Hf Hf Hf O O O O O Ge O O O O O Ge Th Ge O O Ge O Ge Ge O O O Th", "tags": "111010001010100110011111111010010001111111010010001100111010000001000010112111222221212221211121221211112122112121212222221122122212111112112112111111111111111111111111", "positions_angstrom": [[4.42, 1.272, 10.421], [2.484, 7.789, 9.809], [7.311, 1.446, 14.385], [7.817, 4.798, 7.83], [1.614, 4.979, 10.259], [1.522, 1.25, 6.08], [5.402, 3.393, 7.573], [4.64, 0.647, 6.211], [5.39, 2.203, 12.469], [2.52, 8.545, 5.26], [4.215, 4.544, 9.634], [1.077, 5.396, 6.56], [4.695, 0.104, 9.283], [9.558, 6.74, 7.792], [8.636, 4.002, 6.674], [9.346, 0.942, 8.755], [2.918, 7.66, 11.386], [3.071, 0.876, 5.966], [10.462, 2.067, 8.433], [6.598, 8.026, 11.615], [1.707, 7.855, 12.427], [7.583, 7.002, 9.417], [6.054, 5.018, 12.49], [0.157, 4.865, 10.993], [9.812, 0.965, 11.293], [0.676, 6.855, 13.187], [5.443, 8.51, 12.662], [1.106, 8.886, 5.977], [5.254, 4.873, 15.261], [4.436, 5.568, 5.578], [0.708, 10.421, 5.517], [0.646, 2.612, 9.743], [4.964, 9.688, 5.577], [10.241, 6.297, 6.372], [1.336, 2.779, 5.474], [7.067, 8.456, 10.13], [3.107, 4.77, 10.849], [7.358, 1.534, 10.313], [3.624, 1.797, 11.808], [8.649, 0.592, 10.179], [4.598, 4.714, 18.163], [9.395, 4.958, 9.906], [2.011, 4.146, 6.106], [3.639, 0.905, 13.244], [1.316, 8.785, 7.604], [4.153, 4.334, 8.058], [1.929, 1.439, 11.741], [5.995, 3.208, 6.049], [0.04, 7.7, 5.594], [4.352, 5.691, 7.199], [10.415, 6.086, 11.973], [8.313, 9.497, 10.189], [7.597, 3.036, 5.943], [9.241, 5.176, 5.705], [3.136, 10.146, 9.162], [0.511, 2.061, 11.28], [7.331, 8.933, 16.858], [9.753, 3.099, 7.415], [10.04, 7.713, 13.924], [5.626, 4.54, 5.184], [3.855, 8.33, 7.498], [4.02, 8.399, 5.869], [4.667, 7.1, 5.132], [5.421, 1.825, 5.445], [1.115, 1.322, 7.625], [5.792, 9.385, 9.534], [2.792, 3.655, 7.46], [5.012, 0.698, 7.795], [2.661, 8.774, 8.521], [3.067, 4.83, 5.064], [3.369, 3.45, 11.72], [8.626, 5.834, 8.76], [4.009, 7.214, 19.105], [5.845, -0.118, 20.474], [2.344, 1.533, 24.107], [0.619, -0.423, 15.248], [4.33, 9.186, 19.916], [6.176, 8.031, 19.687], [7.593, 7.93, 23.68], [2.342, 5.344, 22.585], [0.593, 7.932, 23.683], [0.593, 2.68, 23.682], [7.593, 6.457, 22.292], [2.418, -0.31, 20.431], [0.592, 9.182, 22.098], [5.0, 1.654, 15.394], [0.594, 1.209, 22.293], [5.844, 6.785, 24.106], [0.594, 3.932, 22.1], [5.922, 6.352, 18.64], [9.341, 9.224, 24.054], [6.575, 7.55, 17.078], [2.361, 4.97, 20.006], [9.756, 5.931, 16.251], [9.342, 1.533, 24.106], [9.062, 7.921, 20.005], [4.094, 7.93, 23.684], [7.592, 1.208, 22.292], [10.058, -0.083, 16.842], [5.842, 5.344, 22.584], [10.317, 2.017, 14.049], [7.511, 4.993, 18.262], [5.982, 5.315, 20.422], [9.37, 4.915, 20.518], [2.342, 6.784, 24.109], [6.598, 2.847, 17.011], [5.842, 0.095, 22.582], [9.343, 6.783, 24.108], [1.935, 2.428, 19.883], [1.291, 7.377, 19.499], [4.091, 3.93, 22.101], [0.232, 8.881, 20.102], [7.592, 9.181, 22.096], [4.529, 3.467, 16.509], [4.091, 9.18, 22.099], [3.796, 10.088, 18.274], [2.34, 9.225, 24.057], [2.342, 0.095, 22.583], [0.593, 6.458, 22.293], [9.343, 0.096, 22.581], [5.843, 1.534, 24.107], [5.842, 3.976, 24.059], [5.824, 2.731, 20.015], [5.9, 9.915, 13.321], [7.593, 2.68, 23.683], [4.093, 1.208, 22.294], [8.623, 3.799, 15.187], [4.092, 6.457, 22.296], [7.59, 3.931, 22.099], [2.34, 3.975, 24.059], [7.459, 3.848, 20.053], [9.343, 5.344, 22.584], [7.688, 9.354, 20.032], [8.667, 8.665, 15.896], [9.356, -0.027, 20.516], [8.723, 3.794, 17.193], [4.034, 3.452, 19.741], [9.342, 3.974, 24.056], [9.022, 2.843, 19.096], [0.315, 3.742, 19.778], [5.843, 9.226, 24.056], [1.195, 5.001, 16.042], [2.285, 0.806, 18.634], [4.093, 2.68, 23.684], [1.358, 5.834, 14.227], [6.415, 10.16, 16.281], [8.744, 1.478, 16.601], [7.629, 6.37, 14.356], [3.501, 6.141, 11.576], [5.994, 5.848, 14.031], [0.646, 9.903, 18.399], [8.192, 3.139, 12.448], [1.103, 1.359, 16.959], [3.731, 2.316, 18.068], [5.167, 7.389, 13.788], [8.719, 2.588, 13.978], [1.764, 1.291, 14.791], [6.955, 1.34, 16.188], [2.324, 6.064, 17.178], [8.174, 9.692, 18.042], [2.507, 6.366, 18.886], [0.22, 3.535, 11.919], [5.447, 1.037, 13.786], [9.0, 7.06, 15.152], [2.553, 3.457, 15.659], [0.25, 4.132, 17.724], [4.077, 8.71, 11.778], [6.598, 3.479, 11.118]]}, "run_times": ["melt and quench of 2 cells with the learned potential PET-MAD, 64 runs (168 atoms): 2,076 to 5,942 s each on 4 vCPUs (AMD EPYC, Intel Xeon).", "r²SCAN relaxation, 127 runs (168 atoms): 163 to 1,431 s each on 16 vCPUs (AMD EPYC, Intel Xeon).", "HSE06 single point, 4 runs (168 atoms): 518 to 877 s each on 16 vCPUs (AMD EPYC, Intel Xeon)."]}